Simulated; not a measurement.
{"formula": "La2NiPdO6", "space_group": "R-3", "property": "relaxed structure and formation energy", "method": {"name": "r²SCAN+U (U = 2.4 eV on Ni)", "program": "dft", "known_error": "On oxides and halides with a U in our tests, it missed measured formation enthalpies by 0.03 eV per atom and volumes by 1% on average. Its competing phases and elements may have used any of our builds. Put on one zero, their energies agreed within 0.13 meV per atom in nine of ten, but about one magnetic run in fifty ended in another state."}, "notes": ["A learned potential took the relaxation's first steps, and DFT finished it. No distortion of lower symmetry was looked for, except any that an order of spins or orbitals brings, so the crystal may be unstable against one.", "The hull is built from a list of measured and predicted phases of these elements, in the same method. Most of those were relaxed by a learned potential and then loosely by DFT, which in a few left the potential's cell as it was.", "The energies of the metals with a U, and of O₂, F₂ and Cl₂, each have a shift that is fitted to measured formation enthalpies.", "Through its 9 O, La shares faces with 1 Ni and 1 Pd, edges with 6 La, 3 Ni and 3 Pd, and corners with 6 La. Through its 6 O, Ni shares faces with 2 La, edges with 6 La, and corners with 6 Pd. Through its 6 O, Pd shares faces with 2 La, edges with 6 La, and corners with 6 Ni.", "Its gap is called direct or indirect in the zone of the magnetic cell, which is twice as large as the crystal's primitive cell and folds its bands.", "In our tests on oxides of divalent Mn or Ni, the gap in r²SCAN with a U was mostly too narrow, by up to 1.8 eV.", "r²SCAN+U can choose the wrong magnetic order, or give one to a crystal that really has none."], "values": {"formation_energy_eV_per_atom": -2.42, "energy_above_hull_meV_per_atom": 8, "band_gap_eV": 1.83, "gap_is_direct": false, "least_direct_gap_eV": 1.87, "density_g_per_cm3": 7.33, "volume_Å3_per_atom": 12.21, "magnetic_order": "antiferromagnetic", "kind_of_order_is_decided_in_this_method": true, "net_moment_μB_per_formula_unit": 0.0, "dimensions_of_bonding": 3, "is_polar": false, "nearest_neighbours_Å": {"Pd–O": 2.01, "Ni–O": 2.03, "La–O": 2.39}, "neighbours": {"La": "9 O (3 at 2.39, 3 at 2.77 and 3 at 2.79 Å) [3 more O at 3.26 Å]", "Ni": "6 O at 2.03 Å [NiO₆ octahedron, angles 87 to 93°]", "Pd": "6 O at 2.01 Å [PdO₆ octahedron]", "O": "1 Pd at 2.01 Å, 1 Ni at 2.03 Å (Pd–O–Ni 155°) and 3 La (1 at 2.39, 1 at 2.77 and 1 at 2.79 Å)"}, "shortest_distances_of_other_pairs_Å": {"La–Pd": 3.31, "La–Ni": 3.31, "La–La": 3.94, "Ni–Pd": 3.94}, "lowest_mixture_of_other_formulas": [{"formula": "LaNiO3", "space_group": "R-3c", "share_of_atoms": 0.5, "formation_energy_eV_per_atom": -2.478, "structure_is_from": "the Materials Project"}, {"formula": "La2Pd2O7", "space_group": "Fd-3m", "share_of_atoms": 0.275, "formation_energy_eV_per_atom": -2.114, "structure_is_from": "Alexandria"}, {"formula": "La2Pd2O5", "space_group": "P4_2/m", "share_of_atoms": 0.225, "formation_energy_eV_per_atom": -2.483, "structure_is_from": "the Materials Project"}], "energy_above_that_mixture_meV_per_atom": -41}, "structure": {"cell": {"a": 5.651, "c": 13.242}, "sites": [["La", "6c", 0, 0, 0.25], ["Ni", "3a", 0, 0, 0], ["Pd", "3b", 0, 0, 0.5], ["O", "18f", 0.0033, 0.4247, 0.2502]], "relaxed_in": "r²SCAN+U (U = 2.4 eV on Ni)", "before_relaxation": {"source": "a calculated one from the Open Quantum Materials Database", "space_group": "R-3", "cell": {"a": 5.67, "c": 13.139}, "sites": [["La", "6c", 0, 0, 0.2501], ["Ni", "3a", 0, 0, 0], ["Pd", "3b", 0, 0, 0.5], ["O", "18f", 0.0024, 0.4193, 0.251]]}}, "notes_on_the_results": {"notes": ["The formation energy is relative to double hcp La, Ni's fitted energy, fcc Pd (ferromagnetic in r²SCAN, unlike the real metal; the moments lower that metal by about 10 meV per Pd atom) and O₂'s fitted energy.", "The crystal lies 8 meV per atom above another structure of this formula, one from Alexandria in space group P2_1/c. That structure has a formation energy of −2.429 eV per atom and 12.3 Å³ per atom, and is listed with 20 atoms in its primitive cell. On its own mesh of k-points, that structure's gap is 1.8 eV in r²SCAN+U (a full calculation may find another magnetic order, and a gap that differs by about 1 eV).", "The relaxed crystal is itself among the listed phases, one from OQMD.", "Occupations of the d shells' natural orbitals, out of 1 for each spin, with U = 2.4 eV on Ni: Ni, majority 1.00 × 3, 0.97 × 2 and minority 0.99 × 3, 0.16 × 2."]}, "run_times": {"relaxation_and_ground_state": ["The learned potential PET-OMat, first guess at the structure, which DFT may not use (10 atoms): 10 s on 4 vCPUs (AMD EPYC).", "r²SCAN+U single point, 5 runs: from 4 s (10 atoms, 4×4×4 k-mesh, light settings) to 17 s (10 atoms, 7×7×7 k-mesh, spin-polarised) on 4 vCPUs (AMD EPYC), summing to 43 s.", "r²SCAN+U single point, 3 runs (20 atoms, spin-polarised): from 5 s (32 k-points, light settings) to 36 s (168 k-points) on 16 vCPUs (AMD EPYC), summing to 47 s.", "r²SCAN+U relaxation, 2 runs (spin-polarised, 5 steps): 6 s (10 atoms, 80 k-points) and 16 s (20 atoms, 40 k-points) on 16 vCPUs (AMD EPYC).", "r²SCAN+U single point with band energies, 2 runs (20 atoms, 168 k-points, spin-polarised): 38 s (bands at 67 k-points) and 43 s (bands at 133 k-points) on 16 vCPUs (AMD EPYC).", "Together these used 44 vCPU-minutes."]}}